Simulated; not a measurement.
{"formula": "VWO4", "space_group": "P-1", "property": "band gap", "method": {"name": "HSE06, without phonons or spin–orbit coupling", "program": "dft", "known_error": "In our tests on 44 magnetic insulators of 3d metals, HSE06 missed the measured gap, mostly an edge of absorption, by 0.7 eV on average, and was usually too wide."}, "notes": ["Those differ slightly, which adds to the error of any difference between the runs, and can by itself fail a check.", "Whether the gap is direct is judged in the zone of the magnetic cell, which is twice as large as the crystal's primitive cell and folds its bands.", "Spin–orbit coupling, which is left out, may change this gap.", "An atomic sphere holds only a third to three quarters of a 4d or 5d ion's spin.", "The remaining notes are on the crystal's structure and ground state.", "The gap in r²SCAN+U may be too narrow, but a U on Mo or W can also open a gap in a crystal that is really a metal.", "The magnetic orders were compared without spin–orbit coupling, which is strong on W, and can change which is lowest.", "r²SCAN+U can choose the wrong magnetic order, or give one to a crystal that really has none."], "caution": "Some of these results are doubtful; see the notes after them.", "structure": {"cell": {"a": 4.61, "b": 5.147, "c": 5.496, "alpha": 88.43, "beta": 90.14, "gamma": 89.74}, "sites": [["V", "2i", -0.0075, 0.2546, 0.1525], ["W", "2i", 0.4984, 0.7566, 0.3334], ["O", "2i", 0.2255, 0.5899, 0.1257], ["O", "2i", 0.2298, 0.0967, 0.8717], ["O", "2i", 0.2743, 0.0787, 0.3769], ["O", "2i", 0.2853, 0.5924, 0.621]], "relaxed_in": "r²SCAN+U (U = 1 eV on V and 3 eV on W)", "starting_structure": "a calculated one from the Open Quantum Materials Database"}, "values": {"band_gap_eV": 1.23, "gap_type": "indirect", "least_direct_gap_eV": 1.27, "band_gap_with_spin_orbit_eV": null, "sizes_of_the_largest_moments_within_atomic_spheres_μB": {"V": 1.54, "W": 0.39}}, "ground_state": {"method": "r²SCAN+U", "program": "dft", "energy_above_hull_meV_per_atom": 35, "band_gap_eV": 1.03, "band_gap_with_spin_orbit_eV": 1.03, "magnetic_order": "antiferromagnetic"}, "notes_on_the_results": {"notes": ["HSE06 can hold up moments and open a false gap in a compound of a 4d or 5d metal that is really a metal, as many ruthenates and molybdates are.", "HSE06 with spin–orbit coupling isn't set up here for magnets. The change that the coupling makes in r²SCAN+U would leave a gap of 1.23 eV, but what it does to this partly filled shell there needn't hold in HSE06.", "The remaining notes are on the crystal's structure and ground state.", "The crystal lies 35 meV per atom above another structure of this formula, one built by analogy with a form of CrWO₄, in space group Cmmm.", "A U works against bonds between atoms of Mo or W, and favours moments in their place: in our tests with r²SCAN, it removed the pairs of MoO₂'s measured structure, and took the real La₂Mo₂O₇ from 9 to 67 meV per atom above the hull. Here such atoms have moments and lie near enough to bond, so those moments, the structure and any gap may be false, and the crystal may seem more stable than it is."]}, "run_times": {"this_property": ["HSE06 single point with band energies (24 atoms, 24 k-points, bands at 6 k-points, spin-polarised): 84 s on 16 vCPUs (AMD EPYC).", "PBEsol+U single point, 2 runs (24 atoms, 12 k-points, spin-polarised): 7 to 16 s each on 4 vCPUs (AMD EPYC).", "PBEsol+U search for the lowest filling of the orbitals (24 atoms, 12 k-points, spin-polarised, light settings): 88 s on 4 vCPUs (AMD EPYC).", "HSE06 single point with band energies (24 atoms, 24 k-points, bands at 6 k-points, spin-polarised): 7.0 min on 16 vCPUs (AMD EPYC).", "Together these used 2.4 vCPU-hours."]}}